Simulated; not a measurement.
{"formula": "TiV2Sn", "space_group": "Ama2", "property": "relaxed structure and formation energy", "method": {"name": "r²SCAN", "program": "dft", "known_error": "On magnetic metals in our tests, it missed measured formation enthalpies by 0.08 eV per atom and volumes by 2% on average. Its competing phases and elements may have used any of our builds. Put on one zero, their energies agreed within 0.13 meV per atom in nine of ten, but about one magnetic run in fifty ended in another state."}, "notes": ["A learned potential took the relaxation's first steps, and DFT finished it. No distortion of lower symmetry was looked for, except any that an order of spins or orbitals brings, so the crystal may be unstable against one.", "The values with spin–orbit coupling rest on a further run, with no atom moved and the spins started along c. All the others leave it out.", "The hull is built from a list of measured and predicted phases of these elements, in the same method. Most of those were relaxed by a learned potential and then loosely by DFT, which in a few left the potential's cell as it was.", "In our tests the cohesive energies of 22 transition metals missed by 0.4 eV per atom on average, and a compound carries its elements' errors in proportion.", "The states at the Fermi level are averaged over about 0.1 eV.", "A label such as V1 counts that element's sites, in the structure's order.", "The formation energy is relative to ω-Ti (lower in r²SCAN than its usual form), bcc V and grey Sn.", "r²SCAN puts grey tin, the reference for Sn, about 0.1 eV per atom too far below white tin, the metal (against the real difference in Mehl et al., arXiv:2010.07168). So a metal's formation energy can be about 0.1 eV too high for each Sn atom, as our fit to measured intermetallics also finds, with a wide scatter. That changes its energy above the hull only where elemental Sn is a competing phase.", "r²SCAN can give a metal moments that are too large, or that the real one lacks, and can choose the wrong order.", "r²SCAN's large moments on V made several metals' volumes over 5% too large in our tests."], "caution": "Some of these results are doubtful; see the notes after them.", "values": {"formation_energy_eV_per_atom": -0.199, "energy_above_hull_meV_per_atom": 121, "cohesive_energy_eV_per_atom": 4.52, "band_gap_eV": 0.0, "states_at_fermi_level_per_eV_per_atom": 0.76, "unenhanced_sommerfeld_coefficient_mJ_per_K2_per_mol_of_atoms": 1.8, "density_g_per_cm3": 6.73, "volume_Å3_per_atom": 16.55, "magnetic_order": "antiferromagnetic", "kind_of_order_is_decided_in_this_method": true, "net_moment_μB_per_formula_unit": 0.0, "formation_energy_with_spin_orbit_eV_per_atom": -0.199, "band_gap_with_spin_orbit_eV": 0.0, "states_at_fermi_level_with_spin_orbit_per_eV_per_atom": 0.76, "dimensions_of_bonding": 3, "is_polar": true, "nearest_neighbours_Å": {"Ti–V": 2.54, "V–V": 2.54, "V–Sn": 2.82}, "neighbours": {"Ti": "8 V (2 at 2.54 to 2.56 and 6 at 3.09 to 3.13 Å), 4 Sn (2 at 2.85, 1 at 2.87 and 1 at 2.88 Å) and 2 Ti at 3.11 Å", "V1": "6 V (2 at 2.54, 2 at 3.10 and 2 at 3.18 Å, the nearest two 180° apart), 4 Sn (2 at 2.85 and 2 at 2.86 Å) and 4 Ti (2 at 3.09 and 2 at 3.13 Å)", "V2": "4 Ti (1 at 2.54, 1 at 2.56 and 2 at 3.11 Å), 4 Sn (1 at 2.82 and 3 at 2.84 Å) and 6 V (2 at 3.10, 2 at 3.11 and 2 at 3.18 Å)", "Sn": "8 V at 2.82 to 2.86 Å and 4 Ti (2 at 2.85, 1 at 2.87 and 1 at 2.88 Å) [icosahedron]"}, "lowest_mixture_of_other_formulas": [{"formula": "V3Sn", "space_group": "Pm-3n", "share_of_atoms": 0.5, "formation_energy_eV_per_atom": -0.147, "structure_is_from": "the Materials Project"}, {"formula": "Ti2Sn", "space_group": "P6_3/mmc", "share_of_atoms": 0.375, "formation_energy_eV_per_atom": -0.382, "structure_is_from": "the Materials Project"}, {"formula": "V", "share_of_atoms": 0.125}], "energy_above_that_mixture_meV_per_atom": 18}, "structure": {"cell": {"a": 5.075, "b": 7.208, "c": 7.24}, "sites": [["Ti", "4b", 0.25, 0.125, 0], ["V", "4a", 0, 0, 0.3684], ["V", "4b", 0.25, 0.375, 0.2521], ["Sn", "4b", 0.25, 0.2445, 0.6225]], "relaxed_in": "r²SCAN", "before_relaxation": {"source": "a calculated one from the Open Quantum Materials Database", "space_group": "Ama2", "cell": {"a": 5.064, "b": 7.089, "c": 7.122}, "sites": [["Ti", "4b", 0.25, 0.1286, 0], ["V", "4a", 0, 0, 0.3771], ["V", "4b", 0.25, 0.3735, 0.2475], ["Sn", "4b", 0.25, 0.2473, 0.6245]]}}, "notes_on_the_results": {"notes": ["The crystal lies 121 meV per atom above another structure of this formula, one from our own calculations in space group Fm-3m. That structure has a formation energy of −0.320 eV per atom and 16.7 Å³ per atom, and is listed with 4 atoms in its primitive cell. On its own mesh of k-points, that structure's gap is 1.1 eV in r²SCAN (a full calculation may find another magnetic order, and a gap that differs by about 1 eV).", "In its magnetic order, a distortion strains the crystal by up to 1.9% and shifts atoms by up to 0.06 Å, which is averaged out in the structure that is given."]}, "run_times": {"relaxation_and_ground_state": ["The learned potential PET-OMat, first guess at the structure, which DFT may not use (8 atoms): 7 s on 4 vCPUs (AMD EPYC).", "r²SCAN single point, 2 runs (8 atoms, 96 k-points, spin-polarised): 3.3 to 4.0 min each on 4 vCPUs (AMD EPYC).", "r²SCAN relaxation, 5 runs (spin-polarised): from 26 s (8 atoms, 250 k-points, 7 steps) to 52 s (8 atoms, 288 k-points, 7 steps) on 16 vCPUs (AMD EPYC), summing to 3.2 min.", "r²SCAN single point, 4 runs (8 atoms, light settings): from 15 s (320 k-points) to 47 s (384 k-points, spin-polarised) on 4 vCPUs (AMD EPYC), summing to 2.3 min.", "r²SCAN single point, 13 runs (spin-polarised): from 14 s (8 atoms, 320 k-points, light settings) to 57 s (16 atoms, 192 k-points, light settings) on 16 vCPUs (AMD EPYC), summing to 6.5 min.", "r²SCAN single point with band energies (16 atoms, 350 k-points, bands at 273 k-points, spin-polarised): 1.8 min on 16 vCPUs (AMD EPYC).", "r²SCAN single point with density of states (16 atoms, 64 k-points, 512-point k-mesh for the density of states, spin-polarised): 44 s on 16 vCPUs (AMD EPYC).", "r²SCAN+SOC single point with density of states (16 atoms, 64 k-points, 512-point k-mesh for the density of states): 2.6 min on 16 vCPUs (AMD EPYC).", "Together these used 4.6 vCPU-hours."]}}